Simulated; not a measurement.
{"formula": "Pd2Au2Zn", "space_group": "C2/m", "property": "electric field gradients and quadrupole couplings", "method": {"name": "r²SCAN", "program": "our DFT code", "known_error": "These runs use's own PAW data, which differ from the ground state's."}, "notes": ["The gradients are for atoms at rest. Vzz is the tensor's principal value of largest size. A coupling is the size of eQVzz/h, for the isotope's tabulated quadrupole moment Q (Stone, IAEA, INDC(NDS)-0833, 2021). A site's number counts its element's sites in the structure's order.", "Spin–orbit coupling is left out, which can move the gradients at and beside Au. In our tests it moved some heavy elements' by next to nothing, and Bi's in Bi₂Se₃ by over half."], "caution": "Some of these results are doubtful; see the notes after them.", "structure": {"cell": {"a": 8.903, "b": 3.912, "c": 9.001, "beta": 89.54}, "sites": [["Pd", "4i", 0.0536, 0, 0.3462], ["Pd", "4i", 0.1509, 0, 0.052], ["Au", "4i", 0.3499, 0, 0.4487], ["Au", "4i", 0.4455, 0, 0.1505], ["Zn", "4i", 0.2559, 0, 0.7582]], "relaxed_in": "r²SCAN", "starting_structure": "a calculated one from the Alexandria database"}, "values": {"sites": {"Pd1": {"Vzz_1e21_V_per_m2": -2.42, "asymmetry": 0.64, "isotope": "105Pd", "quadrupole_coupling_size_MHz": 38.6, "highest_NQR_line_MHz": 10.8}, "Pd2": {"Vzz_1e21_V_per_m2": -2.5, "asymmetry": 0.74, "isotope": "105Pd", "quadrupole_coupling_size_MHz": 40.0, "highest_NQR_line_MHz": 11.0}, "Au1": {"Vzz_1e21_V_per_m2": -5.28, "asymmetry": 0.67, "Vzz_axis": "at 25° to its shortest bond (to Pd)", "isotope": "197Au", "quadrupole_coupling_size_MHz": 69.8, "highest_NQR_line_MHz": 37.4}, "Au2": {"Vzz_1e21_V_per_m2": 4.01, "asymmetry": 0.98, "isotope": "197Au", "quadrupole_coupling_size_MHz": 53.0, "highest_NQR_line_MHz": 30.4}, "Zn": {"Vzz_1e21_V_per_m2": -0.91, "asymmetry": 0.84, "isotope": "67Zn", "quadrupole_coupling_size_MHz": 2.67, "highest_NQR_line_MHz": 0.726}}}, "ground_state": {"method": "r²SCAN", "program": "our DFT code", "energy_above_hull_meV_per_atom": 61, "magnetic_order": "none"}, "notes_on_the_results": {"notes": ["By Löwdin's projections in our DFT code, Au1's d orbitals hold 9.76 electrons, and dxy + dx²−y² − (dxz + dyz)/2 − dz² is 0.00, with z along the axis of Vzz; Au2's d orbitals hold 9.76 electrons, and dxy + dx²−y² − (dxz + dyz)/2 − dz² is +0.01, with z along the axis of Vzz. These counts move charge from anions to cations, so they compare only between sites with like neighbours, and to about 0.03 electron. A positive imbalance makes Vzz more positive, but uneven p orbitals, which aren't counted, often outweigh it.", "The gradient at Pd1 and Pd2 is what is left of large parts that cancel. In our repeats of gradients over 0.3 × 10²¹ V/m² that passed our other checks, our DFT code's and VASP's sizes differed by over a quarter at 3 of 36 sites of Pd.", "The gradient at Au1 and Au2 is less sure than the known error says. Those of linear gold(I) were 11 to 38% too small, and those of square-planar gold(III) up to 1.9 mm/s off, most of all where the measured one is near zero.", "At Pd1, Pd2 and Zn, a coarser mesh of k-points may change the gradient by up to a quarter, or by 0.04 × 10²¹ V/m² where it is small.", "Where the asymmetry is near 1, Vzz's sign and axis say little.", "The remaining notes are on the crystal's structure and ground state.", "The crystal lies 61 meV per atom above another structure of this formula, one built by analogy with a form of Pd₂Ag₂Zn, in space group I4/mmm."]}, "run_times": {"this_property": ["Our DFT code, r²SCAN single point with electric field gradients (10 atoms, 2,700 k-points): 43 s on 16 vCPUs (Intel Xeon).", "Our DFT code, r²SCAN single point with electric field gradients on a coarser k-mesh as a check (10 atoms, 1,176 k-points): 3.0 min on 4 vCPUs (Intel Xeon).", "Our DFT code, r²SCAN single point (10 atoms, 648 k-points): 31 s on 16 vCPUs (Intel Xeon).", "Together these used 32 vCPU-minutes."]}}